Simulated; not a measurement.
{"formula": "Co2MnSe4", "space_group": "Fd-3m", "property": "magnetic ground state among collinear orders", "method": {"name": "r²SCAN", "program": "dft", "known_error": "On insulators without a U in our tests, it told rightly whether a magnet has a net moment or is an antiferromagnet in 124 of 135, missed measured ordered moments by 0.4 μB on average, and gave an order to 9 of 22 that really have none. Its competing phases and elements may have used one too. Put on one zero, their energies agreed within 0.13 meV per atom in nine of ten, but about one magnetic run in fifty ended in another state."}, "notes": ["The moments are spins alone, and a site's is that within a sphere whose radius is about 0.4 of its atom's shortest bond."], "caution": "Some of these results are doubtful; see the notes after them.", "values": {"magnetic_order": "antiferromagnetic", "kind_of_order_is_decided_in_this_method": true, "net_moment_μB_per_formula_unit": 0.0, "site_moments_μB": {"Mn": [4.03, -4.03], "Se": [0.04, -0.04]}, "list_of_orders": [{"order": "the ground state's order (spins opposed in all of the Mn–Mn pairs at 4.42 Å)", "energy_meV_per_magnetic_atom": -53}, {"order": "parallel spins", "energy_meV_per_magnetic_atom": 0}]}, "structure": {"origin_choice": 2, "cell": {"a": 10.179}, "sites": [["Co", "16c", 0, 0, 0], ["Mn", "8b", 0.375, 0.375, 0.375], ["Se", "32e", 0.2349, 0.2349, 0.2349]], "relaxed_in": "r²SCAN", "starting_structure": "a calculated one from the Alexandria database"}, "ground_state": {"method": "r²SCAN", "program": "dft", "energy_above_hull_meV_per_atom": 28}, "notes_on_the_results": {"notes": ["By their coarse meshes of k-points, the list's energies can be several meV off.", "Spins are opposed in all of the Mn–Mn pairs at 4.41 Å. The spins form alternating (100) layers, 2.5 Å apart.", "This is the lowest state found from 13 collinear starts. The list's distances and energies, per Mn, are from rougher runs with fewer k-points, on the structure relaxed from parallel spins. With the two compared states relaxed and with the full k-points, this state lies 55 meV per Mn below parallel spins. In the list, the state at 0 is a metal.", "Without a U, the gap in r²SCAN of a compound with moments on an open d shell can be several times too narrow."]}}